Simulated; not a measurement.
{"formula": "C8H16N2O6Zn", "space_group": "P2_1/c", "property": "band gap", "method": {"name": "HSE06, without phonons or spin–orbit coupling, but for the values that name the coupling", "program": "dft"}, "notes": ["HSE06's band edges were sought on its k-mesh, at points where the ground state's bands lie at or near their edges, and where its own levels pointed to a narrower gap. So a place that symmetry doesn't fix is usually taken from those bands, and is only rough.", "Coordinates of k are in the reciprocal axes of the conventional cell."], "values": {"band_gap_eV": 5.97, "gap_type": "indirect", "valence_top_at": "zone-boundary point k = (0, 0.5, 0.5)", "conduction_bottom_at": "near k = (0.5, 0.28, 0)", "least_direct_gap_eV": 6.06, "least_direct_gap_at": "near k = (0.27, 0.24, 0.1)", "band_gap_with_spin_orbit_eV": 5.97}, "structure": {"cell": {"a": 6.279, "b": 7.212, "c": 11.704, "beta": 102.9}, "sites": [["N", "4e", 0.3386, 0.1384, 0.0161], ["H", "4e", 0.0404, 0.5838, 0.7281], ["H", "4e", 0.1119, 0.7333, 0.1707], ["H", "4e", 0.2422, 0.0914, 0.4614], ["H", "4e", 0.32, 0.1926, 0.8383], ["H", "4e", 0.355, 0.6453, 0.3637], ["H", "4e", 0.4407, 0.1006, 0.5949], ["H", "4e", 0.4263, 0.0519, 0.192], ["H", "4e", 0.4164, 0.7264, 0.57], ["Zn", "2a", 0, 0, 0], ["C", "4e", 0.1083, 0.1484, 0.6066], ["C", "4e", 0.2941, 0.1688, 0.5435], ["C", "4e", 0.4386, 0.1367, 0.9129], ["C", "4e", 0.4993, 0.0574, 0.1159], ["O", "4e", 0.0376, 0.7279, 0.4077], ["O", "4e", 0.1044, 0.6314, 0.6645], ["O", "4e", 0.1037, 0.0067, 0.6681]], "relaxed_in": "r²SCAN+rVV10", "starting_structure": "a measured one from the Crystallography Open Database"}, "ground_state": {"method": "r²SCAN+rVV10", "program": "dft", "energy_above_hull_meV_per_atom": 118, "band_gap_eV": 4.67, "magnetic_order": "none"}, "notes_on_the_results": {"notes": ["Spin–orbit coupling doesn't change the gap in r²SCAN on this structure, and so is taken not to change HSE06's.", "The remaining notes are on the crystal's structure and ground state.", "Its volume ends 6% smaller than in the measured structure from which it began. The calculation leaves out thermal and zero-point expansion."], "on_the_method": {"known_error": "In our tests on crystals other than halides to which it gave 4 to 6 eV, HSE06 missed 14 measured band gaps by 0.4 eV on average, nearly always too narrow, and 28 edges of absorption by as much, either way."}}, "run_times": {"this_property": ["HSE06 single point with band energies (66 atoms, 12 k-points, bands at 8 k-points): 54 s on 16 vCPUs (AMD EPYC).", "r²SCAN single point, 2 runs (66 atoms): 8 s (24 k-points) and 16 s (72 k-points) on 16 vCPUs (AMD EPYC).", "r²SCAN single point with band energies, 3 runs (66 atoms, 24 k-points): from 15 s (bands at 15 k-points) to 30 s (bands at 76 k-points) on 16 vCPUs (AMD EPYC), summing to 61 s.", "r²SCAN+SOC single point with band energies (66 atoms, 24 k-points, with a search for the band edges over many further k-points): 41 s on 16 vCPUs (AMD EPYC).", "Together these used 48 vCPU-minutes.", "Of these, the runs added for a study of the band edges with spin–orbit coupling (methods run: r²SCAN, r²SCAN+SOC) used 34 vCPU-minutes.", "A calculation may also rest on runs that weren't added for it."]}}